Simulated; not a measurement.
{"formula": "Sc2Sb", "space_group": "P4/nmm", "property": "optical response and colour of a metal", "method": {"name": "r²SCAN", "program": "dft", "known_error": "In our tests on 21 metals, its reflectance near 633 nm missed the measured one by 4 percentage points in the median, but by 19 to 28 in copper, TiN and AuAl₂, and in an earlier test by 38 in VN."}, "notes": ["The spectrum is that of independent particles, without local fields or spin–orbit coupling. The free electrons' damping isn't calculated, but taken as 0.1 eV. The transitions between bands are smeared by 0.1 eV, and their lifetimes, which would smooth peaks and dips, are left out.", "A reflectance is a flat surface's at normal incidence, and the colour is that of its mirror reflection in daylight. They and ε are means over polarisations. The film is free-standing and has that mean ε, and the sunlight is AM1.5G. The sphere is far smaller than the wavelength, and a value for a range is a mean over photon energy. The dip is the lowest clear local minimum from 390 to 750 nm, and its place is only rough.", "These are the figures of the magnetic order that is given, and can change much with that order. The plasma energy and colour can be far off if the moments are false.", "The lowest plasmon is taken as the first energy at which ε₁ rises through zero with an ε₂ under 2, or under 5 if that zero is sharp. The strongest peak of energy loss can lie far higher. Over 8 eV ε₁ often grazes zero, so the plasmon can be many eV wide, and another zero could have counted. Its energy hasn't been tested against measurement.", "The remaining notes are on the crystal's structure and ground state.", "r²SCAN can give a metal moments that are too large, or that the real one lacks, and can choose the wrong order."], "caution": "The crystal's structure or ground state is in some doubt; see the notes after the results.", "structure": {"origin_choice": 2, "cell": {"a": 4.219, "c": 7.834}, "sites": [["Sc", "2a", 0.75, 0.25, 0], ["Sc", "2c", 0.25, 0.25, 0.3447], ["Sb", "2c", 0.25, 0.25, 0.72]], "relaxed_in": "r²SCAN", "starting_structure": "a measured one from the Crystallography Open Database"}, "values": {"unscreened_plasma_energy_of_free_electrons_eV": 2.92, "least_unscreened_plasma_energy_over_polarisations_eV": 1.66, "polarisation_of_plasmon_and_onset": "across c", "lowest_plasmon_eV": 15.27, "interband_onset_eV": null, "reflectance_percent": {"450 nm": 38, "550 nm": 33, "633 nm": 44, "650 nm": 45}, "permittivity_at_633_nm": {"ε1": 2.4, "ε2": 12}, "dip_in_reflectance": {"wavelength_nm": 550, "reflectance_percent": 33}, "interband_ε2": {"0.5 eV": 29, "0.75 eV": 22, "1 eV": 18, "1.25 eV": 16, "1.5 eV": 15, "2 eV": 11, "3 eV": 12, "5 eV": 8.2}, "colour_CIELAB": {"L*": 66, "a*": 9, "b*": -2, "C*": 9}, "sunlight_absorbed_by_an_opaque_piece_percent": 55, "daylight_through_a_10_nm_film_percent": 43, "width_of_hyperbolic_range_eV": 0.0, "absorption_of_a_small_sphere_in_water_um2_per_um3": {"400 to 700 nm": 14, "700 to 1350 nm": 7.3}, "mean_interband_ε2_from_800_to_2500_nm": 20}, "ground_state": {"method": "r²SCAN", "program": "dft", "energy_above_hull_meV_per_atom": 0, "magnetic_order": "ferromagnetic", "kind_of_order_is_decided_in_this_method": false}, "notes_on_the_results": {"notes": ["The free electrons' plasma energy is 2.92 eV (3.4 across c and 1.7 along c). The plasmon is given for light polarised across c, where the crystal conducts best. That polarisation's ε₁ first rises through zero at 1.02 eV, but with an ε₂ of 14 that is too damped to count as a plasmon. The lowest zero that is sharp, or has little loss, is the plasmon at 15.27 eV.", "Up to 8 eV, the mean ε₂ of the transitions between bands has local peaks of 31 at 0.6 eV and 15 at 3.2 eV. For light polarised across c, the ε₂ of the transitions between bands is already over 1 at 0.3 eV, the lowest energy that is looked at, so no onset is given. A clear window, in which it stays under 1 just above the plasmon, is looked for only where the plasmon lies under 5 eV.", "At 633 nm, by axis, ε is 4.8 + 14i across c and −2.4 + 9.3i along c. Depending on the polarisation, it reflects 43% across c and 47% along c, a contrast of 5 points by the unrounded values.", "Between 0.5 and 5 eV, a small sphere of it in water absorbs with its most prominent peak at 2.08 eV, where its cross-section for each volume is 18 μm² per μm³ and ε is 0.04 + 7.1i for the polarisation that absorbs most. By 5 eV that cross-section has risen further, to 54. The sphere's plasmon needs ε₁ near −3.5 and a small ε₂.", "From 5.46 eV to 6.64 eV, ε₁ is negative for one polarisation and positive for another, and that is the widest of several such stretches. But to count as hyperbolic it has to be larger in size than ε₂ in both, and no such range is 0.05 eV wide. Within that stretch it comes nearest at 6.41 eV, where ε is −2.4 + 8.5i across c and 2.7 + 9.7i along c.", "The remaining notes are on the crystal's structure and ground state.", "The magnetic order is undecided, since the lowest states are too close to rank with confidence."]}, "run_times": {"this_property": ["r²SCAN single point with independent-particle optics (6 atoms, 648 k-points, 60 empty bands, spin-polarised): 25 min on 4 vCPUs (AMD EPYC)."]}}